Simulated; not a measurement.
{"material": "amorphous C₇₃H₂₇ at 2.521 g/cm³", "nominal_atomic_percent": {"C": 73.0, "H": 27.0}, "how_its_cells_were_made": "Learned potentials (NEPs) cooled 6 melts of about 126 atoms (starting temperature 4000 K) at 35 to 560 K/ps, at the stated density. Of several coolings of each, the amorphous one of lowest energy was annealed by the learned potential PET-MAD. The amorphous ones were 5 from NEP89. VASP, in r²SCAN+rVV10 without spin, then relaxed each glass's atoms at 0 K. Springs hindered gas molecules from forming while it was hot. The density is an input. So fast a quench leaves far more dangling bonds than a real film has, and the composition may really crystallise or unmix.", "remarks": ["Some of these results are doubtful; see the notes after them."], "cell": "Number 1 of 5. One cell's values scatter about the glass's.", "atoms_in_the_cell": {"C": 91, "H": 34}, "structure": {"method": "A learned potential's quench, last relaxed in r²SCAN+rVV10 by our DFT code.", "cubic_cell_side_angstrom": 9.055, "positions_angstrom": {"C": [[5.62, 2.64, 7.33], [9.05, 7.0, 7.82], [3.68, 5.49, 6.06], [1.37, 5.13, 0.76], [7.32, 3.29, 5.4], [4.6, 5.74, 4.9], [7.91, 8.66, 1.82], [1.18, 4.89, 7.47], [6.25, 3.75, 8.1], [2.41, 8.51, 1.67], [3.94, 5.83, 3.63], [2.97, 2.54, 2.99], [4.6, 6.65, 0.48], [2.98, 6.8, 3.18], [3.54, 1.64, 2.22], [6.76, 8.83, 4.36], [7.74, 6.78, 5.31], [8.45, 0.73, 1.04], [4.78, 7.98, 0.03], [5.83, 4.34, 2.73], [6.7, 1.21, 4.27], [8.59, 6.29, 4.36], [1.41, 0.28, 2.36], [1.35, 6.35, 7.74], [4.53, 6.67, 6.1], [5.01, 3.03, 6.03], [6.59, 5.4, 3.47], [3.85, 2.74, 5.44], [8.91, 1.33, 5.48], [7.62, 1.99, 5.12], [5.86, 8.64, 0.48], [7.65, 8.22, 5.2], [8.89, 8.83, 5.71], [5.7, 1.78, 3.49], [6.85, 5.8, 5.91], [7.47, 4.18, 7.78], [5.72, 7.99, 3.64], [6.0, 1.06, 0.27], [5.74, 4.26, 0.33], [0.63, 1.08, 1.42], [4.92, 1.76, 8.31], [3.79, 3.2, 4.03], [0.65, 4.36, 8.78], [1.54, 7.57, 0.83], [7.05, 6.65, 0.34], [8.86, 8.41, 7.27], [6.63, 4.07, 1.5], [5.83, 6.39, 6.85], [0.84, 8.31, 4.64], [8.29, 4.77, 8.87], [0.93, 2.88, 8.84], [2.97, 0.25, 0.54], [8.17, 6.31, 8.64], [0.63, 2.84, 3.43], [3.74, 8.83, 8.62], [2.93, 1.68, 0.82], [8.72, 4.96, 2.36], [7.48, 1.43, 0.11], [1.11, 0.34, 3.74], [4.09, 0.73, 7.56], [1.5, 2.22, 1.04], [4.55, 5.2, 2.44], [3.9, 8.0, 6.03], [5.95, 3.67, 5.03], [4.69, 0.98, 2.82], [6.86, 7.79, 1.27], [1.06, 5.37, 2.26], [1.56, 6.44, 3.11], [5.86, 5.81, 0.49], [3.83, 2.57, 9.0], [8.05, 5.36, 3.47], [0.34, 4.47, 6.28], [2.03, 6.32, 0.14], [6.18, 6.99, 2.58], [2.73, 2.1, 6.0], [1.72, 3.04, 2.34], [7.88, 4.36, 6.37], [5.98, 5.18, 4.85], [3.55, 4.71, 1.4], [5.36, 3.21, 3.71], [4.42, 3.62, 0.8], [2.8, 1.22, 6.99], [3.44, 5.79, 0.24], [7.9, 4.46, 1.28], [0.72, 7.03, 4.04], [4.59, 8.7, 2.99], [4.81, 0.07, 6.44], [3.39, 7.98, 2.65], [0.65, 1.55, 4.2], [2.11, 4.39, 1.8], [5.2, 6.3, 1.76]], "H": [[7.85, 8.69, 7.55], [8.65, 8.09, 2.35], [0.26, 1.8, 6.38], [5.78, 1.5, 1.25], [0.45, 0.04, 7.81], [7.56, 2.47, 0.33], [1.97, 6.87, 7.02], [0.74, 3.67, 4.12], [3.89, 4.69, 6.74], [4.77, 3.03, 1.62], [2.15, 4.43, 7.32], [3.44, 8.16, 5.06], [0.67, 3.47, 6.04], [0.64, 7.29, 1.35], [1.81, 2.29, 5.5], [1.91, 0.74, 7.35], [3.6, 5.23, 8.37], [7.77, 1.3, 8.13], [0.65, 5.07, 5.43], [3.37, 4.22, 4.04], [2.65, 5.61, 5.75], [4.95, 0.76, 5.63], [5.59, 5.64, 7.57], [1.64, 2.69, 8.05], [8.68, 2.93, 3.0], [7.39, 0.14, 2.61], [5.31, 7.4, 4.42], [6.2, 7.26, 7.37], [5.79, 8.8, 6.75], [3.27, 3.02, 8.19], [6.47, 2.04, 6.99], [0.07, 2.34, 8.5], [1.18, 8.24, 0.07], [3.06, 8.0, 6.72]]}}, "density": {"method": "It's an input.", "g_per_cm3": 2.52}, "pressure": {"method": "The static pressure at that density, in r²SCAN+rVV10 by our DFT code.", "known_error": "It was within 1.5 GPa of VASP's in 19 films. It depends on the quench, and isn't a prediction of a deposited film's stress.", "caution": "Some of these results are doubtful; see the notes after them.", "gpa": 17.9, "notes_on_the_results": {"caution": ["At this density the quenched network is strongly compressed, so the values below aren't those of a film that is free of stress."]}}, "thermal_conductivity": {"method": "Calculated by the harmonic theory of Allen and Feldman, in r²SCAN+rVV10 without spin, by our plane-wave PAW DFT code. That relaxed the cell's atoms again at its volume, to 0.003 eV/Å, and found its force constants by perturbation theory, at 500 eV and the k-point (¼, ¼, ¼). They were interpolated to 4×4×4 wavevectors. The long-ranged forces of the Born charges are left out in this cell, where the filled and empty levels at that k-point, which may be a defect's, lie within 0.5 eV, and the levels there are smeared by 0.05 eV. A mode's diffusivity sums its couplings to the others by the heat flux, and we gave that sum's delta function a Gaussian's standard deviation of 2.8 meV, which is four spacings of the lower half of the modes. The modes have Bose–Einstein statistics, and the structure is frozen at every temperature. Anharmonicity, the long free paths of sound waves, any electrons' heat and a film's interfaces are left out.", "known_error": "It failed its check, and can read far too low. For 17 films of silicon nitride, silicon and carbon at room temperature, it gave a median 0.7 of the measured value, and 0.4 to 1.0 for eight in ten. It told them apart no better than one constant does. Hydrogenated silicon came out at a third of the measured value, and a bulk diamond-like carbon at under a tenth. Three carbon films read 0.8 to 1.5 at room temperature, and 0.4 to 0.9 at 100 K.", "cautions": ["Some of these results are doubtful; see the notes after them."], "at_300_k_w_per_m_k": 1.5, "along_x_y_and_z_at_300_k_w_per_m_k": [1.61, 1.69, 1.21], "by_temperature_w_per_m_k": {"100 K": 0.369, "150 K": 0.678, "200 K": 0.984, "250 K": 1.26, "300 K": 1.5, "400 K": 1.87, "500 K": 2.13, "600 K": 2.3}, "notes_on_the_results": {"cautions": ["In this cell, halving or doubling the Gaussian changes the value at 100 K by 30%."]}}, "notes_on_the_results": {"remarks": ["1 of the 6 melts ended with crystallites or stacked layers, and is left out."]}, "run_times": ["r²SCAN+rVV10 relaxation, perturbation theory and Allen–Feldman sums in our DFT code (125 atoms): 401 s on 16 vCPUs (AMD EPYC)."]}